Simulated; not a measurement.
{"what": "The passage of one Au atom through monolayer 1H-WS₂ with two S vacancies, one in each face and as close as they can be.", "series": ["Metals through monolayer 1H-WS₂ with two S vacancies, one in each face and as close as they can be (the metal changes)", "Au through openings in monolayer 1H-WS₂ (the opening changes)", "Au through sheets with two chalcogen vacancies, one in each face and as close as they can be (the sheet changes)"], "method": "Plane-wave PAW DFT in our DFT code, with a smooth cutoff about 420 eV, Gaussian smearing of 0.01 eV, a dipole correction and a search for lower electronic states at each minimum and top. Structures, and every value that names no other method, are from r²SCAN+rVV10 on Γ alone, at its own lattice constant. The values of HSE06+rVV10, rev-vdW-DF2, RPBE are single points at those structures, and not their own minima or saddles. HSE06's rVV10 has our DFT code's own fitted damping. RPBE has no dispersion. Each value under energies includes the change that r²SCAN+rVV10 gave on a Γ-centred 3×3 k-mesh. The periodic cell is neutral, with one guest, and the sheet free-standing, with no substrate, metal film or field. Energies are static, with no zero-point or thermal terms, and with collinear spin and no spin–orbit coupling.", "search": "The learned potential PET-MAD-S 1.6 proposed the structures: it dropped the atom on up to ten spots of each face (or of one, where they're alike) and put it at 16 random places in the sheet, all within 2.4 Å of the defect's middle, and relaxed 7 ways through, of which 2 had their minima relaxed in DFT. The minima and tops given here were then relaxed in r²SCAN+rVV10, with every atom free and the cell fixed, the tops by a climbing elastic band. The atom was also dropped into the widest channel in r²SCAN+rVV10 itself. The path is the lowest over all those hops, which may be joined through copies by symmetry. Hops that looked far lower than the highest weren't climbed. No path was tried on which the atom stays behind in place of one of the sheet's, so a lower route may exist.", "lab_check": "The barriers are unchecked, as we found no measured one for a metal's passage through a known opening. Against related measurements, mostly on supported sheets or bulk crystals, r²SCAN+rVV10 missed two of our marks. Taking a top under the free atom's energy plus 0.3 eV as passable, it gave 4 of 5 reported outcomes (3 of them inferred with DFT's help), but not the only one that was blocked, Au at bilayer silica. For K on graphene it gave a binding 46% (0.46 eV) stronger, and a height just over 7% lower, than those on graphite, against marks of 25% and 7%. It met our marks on 6 bond lengths in graphene's holes (1.2% off on average; 4 are EXAFS fits of N-doped carbon powders) and on adatoms' sites and magnetism (5 of 6 right, but not Co's site).", "known_errors": "The search can miss a lower path or minimum. A second one, with other random starts and twice the effort, moved 5 of 58 random cases' barriers by over 0.1 eV: one down by 0.4 eV (53%), and four up by 8 to 14%. Another learned potential led DFT to a barrier over 0.1 eV lower in 2 of 27 (by 4 to 5%), and to such a deeper minimum in 1 of 28 (by 7% of its binding). Cells about twice as large moved 10 barriers by 0.05 eV on average (1.5% of their mean, but 45% of the smallest), and their binding energies by up to 7%, though the cases that depend most on the k-mesh weren't among them. In 4 cases VASP, on the same structures, differed by up to 0.02 eV in the barrier (at most 8%) and up to 0.13 eV in the binding energy (29% of that one).", "definitions": "A minimum counts if the guest has pulled none of the sheet's atoms from its place and lies within 3.2 Å of the defect's axis, or else only where no other was found. A landing is the lowest such one that an atom dropped from that side relaxed into, which can lie within the sheet, or at which the proposed paths stopped at over 2.1 Å from the middle on that side, if the way from there has the same top. A barrier is the path's top over that landing, so it leaves out the energy to get away again afterwards. The binding energy is the free atom's and the empty sheet's, less that of the deepest minimum that counts, which needn't lie on the path. A height is over the sheet's middle plane, as that lies about the atom. The solid metal is fcc Au.", "empty_sheet": {"cell": "W27S52", "unstrained_lattice_constant_A": 3.17, "faces_are_alike": true, "widest_straight_channel_radius_to_the_nuclei_A": 1.73, "cell_moment_muB": {"r²SCAN+rVV10": 0.0, "HSE06+rVV10": 0.0, "rev-vdW-DF2": 0.0, "RPBE": 0.0}, "highest_filled_and_lowest_empty_level_from_the_upper_vacuum_eV": {"r²SCAN+rVV10": [-5.91, -4.51], "HSE06+rVV10": [-6.19, -4.34]}, "about": "This is the lowest form that was found from starts near the plain cut. One whose atoms have hopped to other sites could be lower.", "largest_move_as_the_opening_relaxed_A": 0.19}, "free_atom_moment_muB": {"r²SCAN+rVV10": 1.0, "HSE06+rVV10": 1.0, "rev-vdW-DF2": 1.0, "RPBE": 1.0}, "energies": {"barrier_from_above_eV": {"r²SCAN+rVV10": 4.01, "HSE06+rVV10": 3.95, "rev-vdW-DF2": 4.13, "RPBE": 4.54}, "binding_energy_eV": {"r²SCAN+rVV10": 2.85, "HSE06+rVV10": 2.82, "rev-vdW-DF2": 2.49, "RPBE": 1.52}, "top_over_the_free_atom_eV": {"r²SCAN+rVV10": 1.16, "HSE06+rVV10": 1.13, "rev-vdW-DF2": 1.65, "RPBE": 3.02}, "deepest_minimum_over_the_solid_metal_eV": {"r²SCAN+rVV10": 0.96}, "top_over_the_solid_metal_eV": {"r²SCAN+rVV10": 4.97}, "deepest_minimum_over_an_adatom_on_the_perfect_sheet_eV": {"r²SCAN+rVV10": -1.89, "HSE06+rVV10": -2.09, "rev-vdW-DF2": -1.67, "RPBE": -1.27}, "top_over_an_adatom_on_the_perfect_sheet_eV": {"r²SCAN+rVV10": 2.12, "HSE06+rVV10": 1.86, "rev-vdW-DF2": 2.47, "RPBE": 3.27}}, "agreement": {"barrier_from_above": "The 4 functionals span 0.59 eV (15% of r²SCAN+rVV10's value), and agree on the sign.", "binding_energy": "The 4 functionals span 1.33 eV (47% of r²SCAN+rVV10's value), and agree on the sign.", "top_over_the_free_atom": "The 4 functionals span 1.89 eV (163% of r²SCAN+rVV10's value), and agree on the sign."}, "rates": {"about": "log₁₀ of the passages a second of an atom at the upper landing, by Arrhenius's law with an assumed, and not calculated, attempt frequency of 10¹³ per second. It leaves out getting away on the far side, and the atom's leaving by easier ways.", "at_100_C": {"r²SCAN+rVV10": -41.2, "HSE06+rVV10": -40.3, "rev-vdW-DF2": -42.8, "RPBE": -48.3, "spread_in_decades": 8.0}, "at_400_C": {"r²SCAN+rVV10": -17.0, "HSE06+rVV10": -16.6, "rev-vdW-DF2": -17.9, "RPBE": -21.0, "spread_in_decades": 4.4}}, "landing_from_above": {"height_A": 2.13, "nearest_neighbours_A": {"W": [2.71, 2.73, 2.73]}, "guest_hirshfeld_moment_muB": 0.04, "guest_bader_charge_e": -0.19, "largest_move_of_a_sheet_atom_A": 0.14, "cell_moment_muB": {"r²SCAN+rVV10": 1.0, "HSE06+rVV10": 1.0, "rev-vdW-DF2": 1.0, "RPBE": 1.0}, "highest_filled_and_lowest_empty_level_from_the_upper_vacuum_eV": {"r²SCAN+rVV10": [-4.72, -4.27], "HSE06+rVV10": [-5.01, -4.1]}}, "top_of_the_path": {"height_A": -0.0, "nearest_neighbours_A": {"W": [2.45, 2.45, 2.54]}, "guest_hirshfeld_moment_muB": 0.14, "guest_bader_charge_e": -0.68, "sheet_bonds_opened": ["W–W from 2.84 to 4.60 Å", "W–W from 2.84 to 4.60 Å", "W–W from 2.84 to 3.51 Å"], "sheet_bonds_made": ["S–W from 4.14 to 2.59 Å", "S–W from 4.14 to 2.59 Å"], "largest_move_of_a_sheet_atom_A": 1.54, "cell_moment_muB": {"r²SCAN+rVV10": 1.0, "HSE06+rVV10": 1.0, "rev-vdW-DF2": 1.0, "RPBE": 1.0}, "highest_filled_and_lowest_empty_level_from_the_upper_vacuum_eV": {"r²SCAN+rVV10": [-5.35, -4.77], "HSE06+rVV10": [-5.63, -4.56]}, "energy_of_bending_the_sheet_alone_eV": 6.17}, "path": {"about": "From above to below, in r²SCAN+rVV10, without the finer mesh. Energies count from the landing from above, and the images' include the smearing's entropy.", "steps": [{"minimum_eV": 0.0, "height_A": 2.13, "nearest_neighbours_A": {"W": [2.71, 2.73, 2.73]}}, {"hop": "climbed", "top_eV": 3.99, "images_height_A": [2.13, 1.82, 1.41, 0.91, -0.0, -0.97, -1.43, -1.84, -2.13], "images_eV": [0.0, 1.35, 3.34, 3.47, 3.99, 3.45, 3.35, 1.26, 0.0], "images_cell_moment_muB": [1.0, 1.0, 1.0, 1.0, 1.0, 1.0, 1.0, 1.0, 1.0]}, {"minimum_eV": 0.0, "height_A": -2.13, "nearest_neighbours_A": {"W": [2.71, 2.73, 2.73]}}], "crosses_this_far_from_the_axis_A": 0.6, "higher_paths_tops_eV": [4.34]}, "structures": {"about": "Cartesian positions in Å, from r²SCAN+rVV10, of the guest and of 24 of the sheet's atoms about its way.", "cell": [[14.265, 8.236, 0.0], [-14.265, 8.236, 0.0], [0.0, 0.0, 17.0]], "empty": ["W 3.12 -1.80 0.00", "W 1.42 0.82 0.00", "S 3.05 0.02 1.56", "S 3.05 0.02 -1.56", "W 4.71 0.92 0.00", "W -1.42 0.82 0.00", "W -3.15 3.62 0.00", "S -1.54 2.64 1.56", "S -1.54 2.64 -1.56", "W 0.00 3.60 0.00", "S 1.54 2.64 1.56", "S 1.54 2.64 -1.56", "W 3.15 3.62 0.00", "W -1.56 -4.54 0.00", "W -3.12 -1.80 0.00", "S -1.51 -2.65 1.56", "S -1.51 -2.65 -1.56", "W 1.56 -4.54 0.00", "W 0.00 -1.64 0.00", "S 1.51 -2.65 1.56", "S 1.51 -2.65 -1.56", "W -4.71 0.92 0.00", "S -3.05 0.02 1.56", "S -3.05 0.02 -1.56"], "landing_from_above": ["Au 0.00 0.02 2.17", "W 3.15 -1.80 0.03", "W 1.55 0.82 0.06", "S 3.17 0.01 1.60", "S 3.10 0.01 -1.54", "W 4.75 0.91 0.00", "W -1.55 0.81 0.06", "W -3.16 3.63 0.00", "S -1.58 2.69 1.58", "S -1.55 2.63 -1.52", "W 0.00 3.60 0.02", "S 1.58 2.69 1.58", "S 1.55 2.63 -1.52", "W 3.16 3.63 0.00", "W -1.57 -4.54 0.00", "W -3.15 -1.80 0.03", "S -1.55 -2.70 1.58", "S -1.52 -2.63 -1.53", "W 1.57 -4.54 0.00", "W -0.01 -1.67 0.06", "S 1.55 -2.70 1.58", "S 1.52 -2.63 -1.53", "W -4.75 0.91 0.00", "S -3.17 0.01 1.60", "S -3.10 0.00 -1.55"], "top_of_the_path": ["Au 0.55 0.32 0.00", "W 3.14 -1.92 0.00", "W 2.75 1.59 0.00", "S 3.32 -0.11 1.60", "S 3.32 -0.11 -1.60", "W 5.05 0.63 0.00", "W -1.80 0.98 0.00", "W -3.20 3.66 0.00", "S -1.63 2.74 1.60", "S -1.63 2.74 -1.59", "W -0.09 3.68 0.00", "S 1.57 2.93 1.60", "S 1.57 2.93 -1.60", "W 3.07 4.06 0.00", "W -1.66 -4.59 0.00", "W -3.17 -1.83 0.00", "S -1.62 -2.77 1.60", "S -1.62 -2.77 -1.60", "W 1.57 -4.60 0.00", "W -0.05 -2.05 0.00", "S 1.56 -2.78 1.60", "S 1.56 -2.78 -1.59", "W -4.80 0.86 0.00", "S -3.21 -0.02 1.60", "S -3.21 -0.02 -1.60"]}, "run_times": ["relaxation with r²SCAN+rVV10 in our DFT code (3 atoms): 5 s on 8 vCPUs (AMD EPYC).", "starting structures, relaxed by the learned potential PET-MAD-S 1.6 (79 atoms): 45 s on 4 vCPUs (AMD EPYC).", "r²SCAN+rVV10 relaxations in our DFT code, with searches for lower electronic states, 17 runs (79 to 80 atoms): 65 to 300 s each on 16 vCPUs (AMD EPYC).", "a search for resting places and paths, by the learned potential PET-MAD-S 1.6 (80 atoms): 778 s on 8 vCPUs (AMD EPYC).", "r²SCAN+rVV10 climbing elastic band in our DFT code, with a search for lower electronic states at its top, 2 runs (80 atoms): 983 to 1,136 s each on 16 vCPUs (AMD EPYC).", "single points in our DFT code, with searches for lower electronic states, by r²SCAN+rVV10, rev-vdW-DF2, RPBE, 4 runs (1 to 80 atoms): 47 to 585 s each on 16 vCPUs (AMD EPYC, Intel Xeon).", "HSE06+rVV10 single point in our DFT code, started from r²SCAN+rVV10's, with searches for lower electronic states, 4 runs (1 to 80 atoms): 10 to 41 s each on one H200.", "single points in our DFT code, with searches for lower electronic states, by r²SCAN+rVV10 (79 atoms): 477 s on 16 vCPUs (AMD EPYC).", "r²SCAN+rVV10 relaxation of the solid metal in our DFT code (1 atoms): 17 s on 8 vCPUs (AMD EPYC)."]}